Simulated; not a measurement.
{"formula": "Y2CoGa", "space_group": "P4/mmm", "property": "relaxed structure and formation energy", "method": {"name": "r²SCAN", "program": "dft", "known_error": "On magnetic metals in our tests, it missed measured formation enthalpies by 0.08 eV per atom and volumes by 2% on average. Its competing phases and elements may have used any of our builds. Put on one zero, their energies agreed within 0.13 meV per atom in nine of ten, but about one magnetic run in fifty ended in another state."}, "notes": ["A learned potential took the relaxation's first steps, and DFT finished it. No distortion of lower symmetry was looked for, except any that an order of spins or orbitals brings, so the crystal may be unstable against one.", "The hull is built from a list of measured and predicted phases of these elements, in the same method. Most of those were relaxed by a learned potential and then loosely by DFT, which in a few left the potential's cell as it was.", "In our tests the cohesive energies of 22 transition metals missed by 0.4 eV per atom on average, and a compound carries its elements' errors in proportion.", "The states at the Fermi level are averaged over about 0.1 eV.", "The formation energy is relative to hcp Y (ferromagnetic in r²SCAN, unlike the real metal; the moments lower that metal by about 40 meV per Y atom), ferromagnetic fcc Co (lower in r²SCAN than its usual form) and α-Ga.", "r²SCAN puts the magnetic metals Cr, Fe and Co too low in energy beside many of their compounds, so one that has been made can seem unstable, most of all where that element is among its competing phases. In our tests, the formation energies of CoSb, Co₂P, Zr₂Co, HfCo₂, FeGe, FeSi and Cr₃Si lay about 0.1 to 0.2 eV per atom above measured ones, but those of Pt's alloys with Cr or Fe (CrPt₃, FePt, FePt₃ and Fe₃Pt) lay about as far below.", "r²SCAN can give a metal moments that are too large, or that the real one lacks, and can choose the wrong order."], "structure": {"cell": {"a": 3.485, "c": 7.031}, "sites": [["Y", "2g", 0, 0, 0.2355], ["Co", "1c", 0.5, 0.5, 0], ["Ga", "1d", 0.5, 0.5, 0.5]], "relaxed_in": "r²SCAN", "before_relaxation": {"source": "a calculated one from the Alexandria database", "space_group": "P4/mmm", "cell": {"a": 3.45, "c": 7.104}, "sites": [["Y", "2g", 0, 0, 0.231], ["Co", "1c", 0.5, 0.5, 0], ["Ga", "1d", 0.5, 0.5, 0.5]]}}, "values": {"formation_energy_eV_per_atom": -0.415, "energy_above_hull_meV_per_atom": 44, "cohesive_energy_eV_per_atom": 4.37, "band_gap_eV": 0.0, "states_at_fermi_level_per_eV_per_atom": 0.42, "unenhanced_sommerfeld_coefficient_mJ_per_K2_per_mol_of_atoms": 0.99, "density_g_per_cm3": 5.96, "volume_Å3_per_atom": 21.35, "magnetic_order": "antiferromagnetic", "kind_of_order_is_decided_in_this_method": true, "net_moment_μB_per_formula_unit": 0.0, "dimensions_of_bonding": 3, "is_polar": false, "nearest_neighbours_Å": {"Y–Co": 2.97, "Y–Ga": 3.09}, "neighbours": {"Y": "4 Co at 2.97 Å, 4 Ga at 3.09 Å and 5 Y (1 at 3.31 and 4 at 3.49 Å)", "Co": "8 Y at 2.97 Å [cube]", "Ga": "8 Y at 3.09 Å"}, "shortest_distances_of_other_pairs_Å": {"Co–Co": 3.49, "Ga–Ga": 3.49, "Co–Ga": 3.52}, "lowest_mixture_of_other_formulas": [{"formula": "Y3Ga2", "space_group": "I4/mcm", "share_of_atoms": 0.625, "formation_energy_eV_per_atom": -0.653, "structure_is_from": "the Materials Project"}, {"formula": "Y3Co8", "space_group": "Im-3m", "share_of_atoms": 0.275, "formation_energy_eV_per_atom": -0.14, "structure_is_by_analogy": true}, {"formula": "YCo", "space_group": "R-3m", "share_of_atoms": 0.1, "formation_energy_eV_per_atom": -0.116, "structure_is_from": "the Materials Project"}], "energy_above_that_mixture_meV_per_atom": 44}, "notes_on_the_results": {"notes": ["Another structure of this formula, one from Alexandria in space group P2_1/m, lies 70 meV per atom above the crystal."]}, "run_times": {"relaxation_and_ground_state": ["The learned potential PET-OMat, first guess at the structure, which DFT may not use (4 atoms): 6 s on 4 vCPUs (AMD EPYC).", "r²SCAN single point, 8 runs: from 8 s (4 atoms, 100 k-points, spin-polarised) to 29 s (8 atoms, 256 k-points, spin-polarised, light settings) on 4 vCPUs (Intel Xeon), summing to 2.2 min.", "r²SCAN single point, 2 runs (spin-polarised): 11 s (8 atoms, 1,200 k-points) and 17 s (16 atoms, 128 k-points, light settings) on 16 vCPUs (Intel Xeon).", "r²SCAN relaxation (4 atoms, 486 k-points, spin-polarised, 7 steps): 24 s on 4 vCPUs (Intel Xeon).", "r²SCAN relaxation, 2 runs (spin-polarised): 18 s (4 atoms, 2,400 k-points, 5 steps) and 31 s (8 atoms, 1,200 k-points, 4 steps) on 16 vCPUs (Intel Xeon).", "r²SCAN single point with band energies (8 atoms, 1,200 k-points, bands at 141 k-points, spin-polarised): 34 s on 16 vCPUs (Intel Xeon).", "Together these used 41 vCPU-minutes."]}}